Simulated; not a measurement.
{"formula": "LiTlIrF6", "space_group": "C2/c", "property": "band gap", "method": {"name": "HSE06, without phonons or spin–orbit coupling", "program": "The DFT code (and the DFT code for the ground state's spin–orbit coupling)", "known_error": "In our one test on a magnet of a 4d or 5d metal HSE06's gap was about 2 eV wider than the measured one, and in 44 magnetic insulators of 3d metals it missed by 0.7 eV on average."}, "notes": ["Whether the gap is direct is judged in the zone of the magnetic cell, which is twice as large as the crystal's primitive cell and folds its bands.", "Spin–orbit coupling, which is left out, may change this gap.", "HSE06 with spin–orbit coupling isn't set up here for magnets.", "An atomic sphere holds only a third to three quarters of a 4d or 5d ion's spin.", "The remaining notes are on the crystal's structure and ground state.", "The ground state's two gaps alone don't show whether spin–orbit coupling has inverted the bands.", "The magnetic orders were compared without spin–orbit coupling, which is strong on Ir, and can change which is lowest.", "r²SCAN can choose the wrong magnetic order, or give one to a crystal that really has none."], "caution": "The crystal's structure or ground state is in some doubt; see the notes after the results.", "structure": {"cell": {"a": 5.338, "b": 8.963, "c": 12.263, "beta": 90.86}, "sites": [["Li", "4e", 0, 0.3179, 0.25], ["Tl", "4a", 0, 0, 0], ["Ir", "4e", 0, 0.6599, 0.25], ["F", "8f", 0.1397, 0.4985, 0.3365], ["F", "8f", 0.1723, 0.195, 0.8395], ["F", "8f", 0.1915, 0.1702, 0.3378]], "relaxed_in": "r²SCAN", "starting_structure": "a calculated one from the Alexandria database"}, "values": {"band_gap_eV": 2.07, "gap_type": "direct", "least_direct_gap_eV": 2.07, "band_gap_with_spin_orbit_eV": null, "sizes_of_the_largest_moments_within_atomic_spheres_μB": {"Ir": 0.54}}, "ground_state": {"method": "r²SCAN", "program": "The DFT code, and the DFT code for spin–orbit coupling, in r²SCAN's locally collinear form", "energy_above_hull_meV_per_atom": 32, "band_gap_eV": 0.54, "band_gap_with_spin_orbit_eV": 0.8, "magnetic_order": "antiferromagnetic", "kind_of_order_is_decided_in_this_method": false}, "notes_on_the_results": {"notes": ["The remaining notes are on the crystal's structure and ground state.", "The crystal's relaxation began in space group P-31c with 18 atoms in the primitive cell, and didn't keep that symmetry.", "The magnetic order is undecided, since the lowest states are too close to rank with confidence.", "Spin–orbit coupling takes the ground state's largest spin moment from 0.51 to 0.03 μB.", "The two runs' gaps are 0.80 eV with the coupling and 0.57 eV without it. The gap with the coupling is given as it stands, so its difference from the ground state's own gap includes the change of PAW data. The spins' common axis was held where it started, and another may be lower in energy.", "With spin–orbit coupling, Ir's spin density can point many ways within each atom, and r²SCAN has no unique form for that. The run with it takes the locally collinear form, which follows the spin's direction at each point. The gap and Ir's spin can depend strongly on that choice, and on the code. The projected form, which is the DFT code's default and takes only the spin along one axis, tends to give narrower gaps, and the multicollinear form wider ones. None is known to be the most accurate."]}, "run_times": {"this_property": ["HSE06 single point with band energies (36 atoms, 16 k-points, bands at 7 k-points, spin-polarised): 2.6 min on 32 vCPUs (Intel Xeon)."]}}